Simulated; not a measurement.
{"formula": "KZn2(BO3)Cl2", "space_group": "R32", "property": "point defect", "of": {"defect": "Zn vacancy"}, "method": {"name": "r²SCAN supercell at one k-point, searched from several starting structures in PBEsol, corrected for its size, and set against HSE06's band edges", "program": "VASP 6.6.1, with our DFT code for the band edges and the permittivity, and pydefect 0.10.1 for the correction", "known_error": "This sort of defect wasn't checked systematically, but donors' levels deeper than 0.1 eV were 0.4 eV from measured ones on average, and anion vacancies' 0.6 eV, and localised holes were up to 0.8 eV too deep; formation energies were 0.5 eV off for Schottky and Frenkel pairs, nearly all in halides, and a like calculation of neutral oxygen vacancies was 0.8 eV off."}, "notes": ["Charges from +2 to −2 were calculated, in a supercell of 54 atoms whose images lie 9.9 Å apart. There, at one mean-value k-point, away from Γ, VASP relaxed 33 defect structures with PBEsol, and then, with r²SCAN, the best at each charge that the defect held. A relaxation stops, often at its first step in the second functional, once it is predicted to gain under 4 meV more in the first or 8 meV in the second, and that gain is counted. One that runs out of steps may have up to 50 meV left. The size correction (after Kumagai and Oba) uses a static permittivity of 4.6 to 5.6 by axis.", "The remaining notes are on the crystal's structure and ground state.", "The gap in r²SCAN is typically 20 to 30% too narrow, by our tests."], "caution": "Some of these results are doubtful; see the notes after them.", "values": {"host_band_gap_eV": 5.59, "stable_charges": [0, -1, -2], "further_charges_may_be_stable": true, "transition_levels": [{"charges": "0/-1", "above_valence_band_eV": null, "below_conduction_band_eV": null}, {"charges": "-1/-2", "above_valence_band_eV": 2.69, "below_conduction_band_eV": 2.9, "kind": "hole localised at the defect"}], "formation_energy_with_fermi_level_at_valence_band_top_eV": {"0": 4.09, "-1": 5.5, "-2": 8.19}, "formation_energy_with_fermi_level_in_mid_gap_eV": 2.6, "growth_for_these_energies": {"favours_the_defect": "most", "chemical_potentials_from_elements_at_0_K_eV": {"Zn": -2.21}, "in_equilibrium_with": ["Cl₂ gas at 1000 K and 1 bar", "O₂ gas at 1000 K and 1 bar", "solid Zn₄B₆O₁₃ from the Materials Project", "solid KCl from the Materials Project"]}, "opposite_growth": {"chemical_potentials_from_elements_at_0_K_eV": {"Zn": 0.0}, "in_equilibrium_with": ["elemental Zn"], "adds_to_formation_energy_eV": 2.21}, "unpaired_electrons": {"0": 0, "-1": 1, "-2": 0}, "capture_of_a_carrier": {"charge_before": -1, "captures": "electron", "zero_phonon_line_eV": 2.9, "relaxation_energy_eV": 1.91, "mean_phonon_energy_meV": 51, "huang_rhys_factor": null, "classical_barrier_to_nonradiative_capture_eV": 0.13, "emission_peak_if_radiative_eV": 0.98, "emission_width_at_300_K_eV": 0.84}}, "structure": {"cell": {"a": 4.948, "c": 26.383}, "sites": [["K", "3a", 0, 0, 0], ["Zn", "6c", 0, 0, 0.1944], ["B", "3b", 0, 0, 0.5], ["O", "9e", 0.2774, 0, 0.5], ["Cl", "6c", 0, 0, 0.2798]], "relaxed_in": "r²SCAN", "starting_structure": "a calculated one from the Materials Project"}, "ground_state": {"method": "r²SCAN", "program": "our DFT code", "energy_above_hull_meV_per_atom": 0, "magnetic_order": "none"}, "notes_on_the_results": {"notes": ["Aligned by the mean electrostatic potential, HSE06's valence-band top lies 0.91 eV below r²SCAN's, and its conduction-band bottom 0.34 eV above r²SCAN's, whose gap is 4.34 eV with the supercell's settings. Unless it is said below, a deep level stays put while those edges move, so its depth changes by that edge's shift.", "The level (0/−1) isn't settled, since if the localised hole comes out too deep, it comes out too near the valence band. The crossing (0/−2) doesn't depend on that, and lies 2.05 eV above the valence-band top. At the level (−1/−2) the hole is localised on and around one Cl (one with 3 K neighbours). Its energy is taken from the orbital that it empties, in the distorted cell with that orbital filled, since r²SCAN would spread it out, and moves with the valence-band top from r²SCAN to HSE06.", "At a charge of −2, one K atom nearby moves 1.6 Å towards the site, and then has 3 O at 2.77 to 2.81 Å and 3 Cl at 3.21 to 3.26 Å. At a charge of 0, one Cl atom nearby moves 1.4 Å, and then has 1 O at 1.68 Å. At a charge of −1 the defect has the localised hole. 51% of its orbital is on one Cl, with 36% on one O nearby. The Cl's 3 bonds to K, of 3.04 Å, lengthen by between 0.26 and 0.60 Å. The Cl moves 0.64 Å relative to those neighbours. Of the atoms that hold it, one Cl and one O close from 4.22 to 2.48 Å.", "At a charge of −1 the defect can capture an electron from the conduction-band bottom, which frees 2.90 eV. The atoms then move, by 10.3 amu^½ Å in mass-weighted distance, and give 1.91 eV to phonons, so the emission peaks at 0.98 eV. Of that relaxation, 0.38 eV is the correction for the cell's size, mostly for the ions' polarisation beyond it. The motion and its forces are only those within the cell. By the forces that set off that motion, the phonons' mean energy is 51 meV, and so the Huang–Rhys factor is 38. That makes the band 0.73 eV wide at half its height in the cold, and 0.84 eV at 300 K. The two states' parabolas cross 0.13 eV up, which is the classical barrier to capture without light. Any error in HSE06's gap passes into these energies. Stiff modes rule the phonons' mean energy, and far softer ones the atoms' motion, so that Huang–Rhys factor can't be trusted. In our tests in GaN, this method's emission peaks were 0.15 to 0.9 eV too low.", "At a charge of 0 or above, the vacancy's holes can bond the anions around it in many ways. So further starting structures brought those anions together, or moved one towards the empty site. The most promising new structures, if any, were also relaxed in r²SCAN, and count where it finds them clearly lower. A still lower one isn't ruled out. At a charge of +1, r²SCAN's own state would be stable. It is left out, since this method can't put a further hole's energy on the same footing as the trapped first one's, so the defect may well turn positive.", "These further numbers aren't settled. A state at a charge of +1 isn't counted, since this method can't put a further, loosely held hole on the same footing as the trapped first one. If it is counted, then by r²SCAN's own states, at +2, +1, 0, −1 and −2, without the trapped one, (+1/0) lies 1.05 eV above the valence-band top.", "By this method a hole also traps itself in the perfect crystal, by 0.42 eV, so no more than the rest of its depth binds it to the defect.", "These numbers aren't settled, and are only for information. Counted from the valence-band top, the runs put the level (0/−1) at 1.40 eV.", "Cl₂ and O₂ are taken as no richer than at 1000 K and 1 bar, and all else is at 0 K. With the Fermi level less than 1.49 eV below the conduction-band bottom its energy is below zero, so it would form until it had pushed the Fermi level back.", "The size correction reaches 1.6 eV, so the energy at a charge of −2 is less sure. Only the nearest neighbours are listed, so longer bonds may be left out. HSE06 often makes so wide a gap too narrow, by a few tenths of an eV or, in the widest, by over 2 eV, so levels may lie further from one edge or both than is given, and one just inside the true gap may be missed. The edges' error also passes into the formation energies of charged states, and of those with a shallow or localised carrier."]}, "run_times": {"this_property": ["Our DFT code, r²SCAN single point (9 atoms, 50 k-points): 5 s on 4 vCPUs (AMD EPYC).", "Our DFT code, HSE06 single point with band energies (9 atoms, 32 k-points, bands at 1 k-point): 23 s on 16 vCPUs (AMD EPYC).", "Our DFT code, r²SCAN single point with band energies (9 atoms, 108 k-points, bands at 4 k-points): 5 s on 4 vCPUs (AMD EPYC).", "Our DFT code, r²SCAN DFPT Γ-point phonons, permittivity and Born charges with their ground state (9 atoms, 50 k-points, further k-points of its own for the field's response): 16 s on 16 vCPUs (AMD EPYC).", "pydefect, finite-size charge corrections, 36 runs: 2 to 5 s each on 4 vCPUs, summing to 84 s.", "Its runs, timed or not, include those on the perfect crystal, and any on an element, but not those behind its hull of competing phases."]}}